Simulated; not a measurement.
{"formula": "Sr2AuAl3", "space_group": "Fmmm", "property": "orbital make-up of the electronic states", "method": {"name": "r²SCAN, with Löwdin's projections of the states", "program": "our DFT code", "known_error": "In our tests on 61 crystals, our DFT code and VASP agreed within 0.05 eV on a centre and 1 point on a share nine times in ten, but another choice of orbitals often changes a share by 10 to 60% of itself, and typically moves a centre by 0.1 eV, or by 0.3 for an early metal's d and 0.7 for a metal's p."}, "notes": ["Our DFT code projects the states on free atoms' orbitals, made orthogonal by Löwdin's method, and our own script averages over energy, so counts and shares are approximate.", "A shell's centre is the mean energy of the middle 80% of its filled states, over all its element's atoms, and its marks are the means around their 10% and 90% points. Its count includes its share of the bonds, so a formally empty shell has one too.", "Energies are from the Fermi level, and states are counted down to −12 eV, or −17 for Al 3p. A shell may have gaps between its marks, so its centre is a mean and needn't be a level. Weight in a distant band can pull a mark far out, and the centre too.", "Densities of states are of both spins, and are converged to about 5%, except beside narrow peaks and in dips. Those at the Fermi level are averaged over about 0.1 eV, so beside a steep edge they take in its tail.", "The rest of the states lies in shells that aren't named, such as most elements' outer s, or in no orbital, as between the atoms. Most metals' empty p shells aren't projected on, so their neighbours' counts and shares take in part of that weight.", "The empty d shell of Sr is projected on for the shares, and not for the counts.", "The d shell of Sr is wide enough to take in part of the neighbours' states, so its weight at the Fermi level can be too high.", "These states are calculated without spin–orbit coupling, which would split Au 5d."], "values": {"filled_shells": {"Au 5d": {"electrons_per_atom": 9.7, "centre_eV": -4.76, "lower_mark_eV": -5.5, "upper_mark_eV": -4.1}, "Al 3p": {"electrons_per_atom": 2.6, "centre_eV": -1.91, "lower_mark_eV": -5.3, "upper_mark_eV": -0.3}}, "states_at_the_fermi_level_per_eV_per_atom": 0.55, "mean_states_per_eV_per_atom_in_ranges_from_the_fermi_level": {"−1.5 to 0 eV": 0.59, "−0.3 to 0 eV": 0.61, "0 to 0.3 eV": 0.59, "0 to 1.5 eV": 0.48}, "shares_at_the_fermi_level_percent": {"Al 3p": 59, "Sr 4d": 28, "Au 5d": 3, "the rest": 10}, "states_at_the_fermi_level_per_eV_per_atom_of_its_element": {"Sr 4d": 0.46, "Au 5d": 0.089, "Al 3p": 0.65}}, "structure": {"cell": {"a": 8.872, "b": 9.139, "c": 15.811}, "sites": [["Sr", "8f", 0.25, 0.25, 0.25], ["Sr", "8g", 0.2414, 0, 0], ["Au", "8i", 0, 0, 0.1666], ["Al", "8i", 0, 0, 0.3313], ["Al", "16m", 0, 0.2493, 0.0847]], "relaxed_in": "r²SCAN", "starting_structure": "a calculated one from the Alexandria database"}, "ground_state": {"method": "r²SCAN", "program": "our DFT code", "energy_above_hull_meV_per_atom": 64, "magnetic_order": "none"}, "notes_on_the_results": {"notes": ["Within 1.5 eV of the Fermi level the density of states, per eV and atom and averaged over about 0.1 eV, is highest (0.80) at −0.35 eV. It stays above half of that from −1.73 to +1.33 eV, which reaches beyond those 1.5 eV. Within 1.5 eV of the Fermi level it is lowest (0.34) at the upper end of that range."]}, "run_times": {"this_property": ["Our DFT code, r²SCAN single point with density of states, 2 runs (12 atoms, 6×6×6 k-mesh, 11×11×11 k-mesh for the density of states): 25 to 37 s each on 16 vCPUs (AMD EPYC).", "Of these, the runs added for the analysis of the shells (methods run: r²SCAN) used 9.9 vCPU-minutes.", "Of these, the runs added for the analysis of the Fermi level (methods run: r²SCAN) used 6.7 vCPU-minutes.", "A calculation may also rest on runs that weren't added for it."]}}